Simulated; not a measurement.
{"material": "amorphous Nb₀.₉Zr₀.₁O₂.₄₅ on GaSb", "family": "amorphous insulators on silicon, germanium and other cubic channels", "design": {"channel": "GaSb", "host": "Nb", "guest": "Zr", "share": 0.1, "nitrogen": 0}, "what": "one cell of amorphous Nb₀.₉Zr₀.₁O₂.₄₅", "formula": "Nb26Zr3O71", "method": "Quenched from the melt with the learned potential PET-MAD, which also gave the vibrations, and relaxed with its cell in r²SCAN (our DFT code). The gap with vibrations is from one snapshot, so its difference from the gap at rest is noisy. A gap is at Γ. It passes over one filled level for every 20 anions, and up to as many empty ones that are spread over fewer than ten atoms. Our DFT code is version 0.2.0, and VASP is version 6.6.1, in our patched build r10. PET-MAD gives forces in two ways, as the gradient of its energy and by a quicker direct prediction, which needn't agree with it. This cell was quenched with the gradient, and the glasses in the method's own check against measurements with the direct forces. The optical permittivity is from r²SCAN in VASP.", "check_against_measurements": {"summary": "This method failed its check, against internal photoemission from one group on 12 channels and photoemission from seven groups on silicon. Between channels, a change in the insulator's conduction edge over the channel's valence edge was 0.68 eV off (root mean square), where 0.5 was allowed and predicting no change gives 0.70. A change of insulator was 0.69 eV off for electrons, against 0.64, and 0.87 for holes, against 0.92. Without silica, both were about twice as far off as predicting no change. Against internal photoemission, the conduction edges of insulators other than silica lay 0.5 eV too low on silicon, on average, and 0.5 eV too high on germanium. Barriers for holes were 0.7 eV too high on average, and Al₂O₃'s and HfO₂'s on silicon 0.9 to 2.3 eV too high. Nine of the alloy channels weren't compared, SiGe among them. The channel's gap, which the barrier for electrons subtracts, is unchecked, as are the density, the permittivity and the bonds.", "properties": {}}, "caveats": ["By our own rule, a cell is partly crystallised if its cations' strongest Bragg peak is over half a perfect crystal's. Glassy ones have 0.15 to 0.4 of it, and some lie between.", "The hybrid's gaps of these glasses can miss those of real films by about 2 eV either way. Silica's is 9.9 eV against a measured 8.9 (Afanas'ev and Stesmans, 2000)."], "quench_ps": 13.8, "partly_crystallised": false, "density_g_cm3": 3.887, "optical_permittivity_zz": 3.967, "gap_ev": {"r2scan": 3.458, "hse06": 4.475, "dielectric_dependent_pbe0": 5.256, "dielectric_dependent_pbe0_with_vibrations": 5.011}, "cations": {"Nb": {"anions_around": 5.346, "median_bond_angstrom": 1.936}, "Zr": {"anions_around": 5.333, "median_bond_angstrom": 2.059}}, "largest_force_left_ev_angstrom": 0.045, "structure_from_learned_potential": {"lattice_angstrom": [[11.826, 0.0, 0.0], [0.0, 11.826, 0.0], [0.0, 0.0, 11.826]], "sites_fractional": [["Nb", 0.3788, 0.5338, 0.9829], ["Nb", 0.7583, 0.6757, 0.6439], ["Nb", 0.1407, 0.4653, 0.7834], ["Zr", 0.4906, 0.0154, 0.2263], ["Zr", 0.2199, 0.5611, 0.4995], ["O", 0.7077, 0.5388, 0.1062], ["O", 0.2932, 0.8531, 0.477], ["Nb", 0.5317, 0.0724, 0.5324], ["O", 0.8668, 0.6619, 0.7688], ["O", 0.0823, 0.7555, 0.0162], ["O", 0.4542, 0.9606, 0.5998], ["O", 0.2154, 0.4715, 0.6455], ["O", 0.644, 0.7015, 0.9453], ["Nb", 0.7178, 0.1607, 0.1291], ["O", 0.2694, 0.5874, 0.1015], ["O", 0.5684, 0.2031, 0.6262], ["O", 0.6754, 0.9989, 0.544], ["O", 0.0026, 0.1203, 0.3144], ["O", 0.0846, 0.6009, 0.8432], ["O", 0.1286, 0.7062, 0.4805], ["O", 0.4301, 0.7844, 0.7241], ["O", 0.172, 0.021, 0.4353], ["Nb", 0.9685, 0.7075, 0.8802], ["O", 0.9989, 0.4453, 0.7029], ["Nb", 0.3094, 0.9301, 0.9693], ["O", 0.7811, 0.3147, 0.7154], ["Nb", 0.9571, 0.2122, 0.1971], ["Nb", 0.6104, 0.4511, 0.195], ["O", 0.8247, 0.8303, 0.6183], ["O", 0.7313, 0.079, 0.7604], ["O", 0.7227, 0.681, 0.4814], ["O", 0.9916, 0.9117, 0.4537], ["O", 0.9223, 0.02, 0.8408], ["O", 0.4561, 0.4829, 0.1766], ["O", 0.8746, 0.1605, 0.0694], ["Zr", 0.7502, 0.5175, 0.4248], ["Nb", 0.6371, 0.7644, 0.325], ["O", 0.6252, 0.6082, 0.3042], ["O", 0.1519, 0.8232, 0.2651], ["O", 0.4355, 0.6686, 0.9331], ["Nb", 0.6645, 0.2134, 0.7503], ["O", 0.3208, 0.3379, 0.0687], ["O", 0.3527, 0.2154, 0.8958], ["O", 0.1384, 0.3398, 0.8833], ["O", 0.4606, 0.9036, 0.9279], ["Nb", 0.3007, 0.418, 0.2317], ["Nb", 0.7763, 0.9615, 0.8833], ["Nb", 0.7572, 0.6842, 0.0485], ["O", 0.8995, 0.6248, 0.0047], ["O", 0.6312, 0.3066, 0.1186], ["Nb", 0.0688, 0.9886, 0.7877], ["O", 0.2169, 0.9216, 0.845], ["O", 0.8387, 0.8242, 0.9485], ["Nb", 0.279, 0.1512, 0.3925], ["O", 0.6523, 0.883, 0.8145], ["O", 0.7968, 0.2039, 0.2554], ["O", 0.8554, 0.3787, 0.465], ["O", 0.0252, 0.8321, 0.797], ["O", 0.6526, 0.4022, 0.3361], ["Nb", 0.4141, 0.7939, 0.5583], ["Nb", 0.8992, 0.3589, 0.6127], ["O", 0.785, 0.521, 0.6034], ["O", 0.4881, 0.1413, 0.0935], ["O", 0.5334, 0.7852, 0.4594], ["O", 0.3322, 0.0515, 0.279], ["O", 0.3026, 0.5145, 0.3595], ["Nb", 0.4608, 0.2635, 0.9939], ["O", 0.7319, 0.7622, 0.1796], ["Nb", 0.8159, 0.9339, 0.4982], ["O", 0.2882, 0.5018, 0.8644], ["O", 0.0992, 0.2152, 0.1002], ["O", 0.2705, 0.0661, 0.0308], ["O", 0.9879, 0.2337, 0.5952], ["O", 0.3554, 0.6484, 0.5565], ["O", 0.5876, 0.2385, 0.8845], ["O", 0.075, 0.4816, 0.4325], ["O", 0.1499, 0.4183, 0.2164], ["O", 0.6595, 0.038, 0.1985], ["O", 0.2905, 0.8261, 0.0857], ["Nb", 0.1708, 0.7179, 0.1322], ["Nb", 0.0343, 0.1065, 0.4855], ["Nb", 0.1937, 0.2149, 0.9747], ["O", 0.0696, 0.6237, 0.2173], ["O", 0.074, 0.0286, 0.639], ["O", 0.3301, 0.2831, 0.3051], ["O", 0.1424, 0.2241, 0.446], ["O", 0.8733, 0.0842, 0.4967], ["O", 0.9438, 0.3672, 0.2206], ["O", 0.6242, 0.6829, 0.7161], ["Nb", 0.1382, 0.8513, 0.4174], ["Nb", 0.5338, 0.7789, 0.8419], ["O", 0.7135, 0.0461, 0.9905], ["Nb", 0.012, 0.4961, 0.2929], ["O", 0.8709, 0.5651, 0.323], ["O", 0.3762, 0.1545, 0.5087], ["O", 0.7562, 0.8721, 0.3681], ["O", 0.5365, 0.0743, 0.3757], ["O", 0.1205, 0.12, 0.873], ["O", 0.4956, 0.4271, 0.9649], ["O", 0.5267, 0.8483, 0.2467]]}, "structure_after_r2scan": {"lattice_angstrom": [[11.863, 0.338, 0.191], [0.338, 12.064, 0.236], [0.191, 0.236, 11.435]], "sites_fractional": [["Nb", 0.3834, 0.5331, 0.9842], ["Nb", 0.7708, 0.6774, 0.6409], ["Nb", 0.1532, 0.4568, 0.7831], ["Zr", 0.5013, 0.0275, 0.2321], ["Zr", 0.2178, 0.5733, 0.5005], ["O", 0.7139, 0.5318, 0.11], ["O", 0.2787, 0.8629, 0.502], ["Nb", 0.5094, 0.0733, 0.5553], ["O", 0.8714, 0.6569, 0.7685], ["O", 0.0753, 0.7456, 0.0175], ["O", 0.4459, 0.9557, 0.621], ["O", 0.2294, 0.4658, 0.6417], ["O", 0.6485, 0.6986, 0.9548], ["Nb", 0.7003, 0.1711, 0.1147], ["O", 0.2624, 0.5783, 0.1058], ["O", 0.5562, 0.1933, 0.6545], ["O", 0.6635, 0.0039, 0.5581], ["O", 0.9802, 0.1246, 0.2997], ["O", 0.0839, 0.5907, 0.834], ["O", 0.1232, 0.7182, 0.4974], ["O", 0.431, 0.7721, 0.7347], ["O", 0.165, 0.0254, 0.4177], ["Nb", 0.9741, 0.7003, 0.8799], ["O", 0.0098, 0.4256, 0.7044], ["Nb", 0.3096, 0.9082, 0.9632], ["O", 0.7802, 0.3132, 0.6878], ["Nb", 0.936, 0.2224, 0.1777], ["Nb", 0.6074, 0.4582, 0.2011], ["O", 0.8239, 0.8283, 0.6132], ["O", 0.7492, 0.0787, 0.7636], ["O", 0.729, 0.6875, 0.4733], ["O", 0.9836, 0.921, 0.4449], ["O", 0.93, 0.0014, 0.8598], ["O", 0.458, 0.5037, 0.1714], ["O", 0.8549, 0.1753, 0.046], ["Zr", 0.753, 0.5269, 0.4163], ["Nb", 0.6382, 0.7705, 0.3295], ["O", 0.6212, 0.6184, 0.3065], ["O", 0.1527, 0.8147, 0.2701], ["O", 0.4409, 0.6637, 0.9363], ["Nb", 0.6759, 0.2122, 0.7513], ["O", 0.3484, 0.3545, 0.0858], ["O", 0.3575, 0.2189, 0.9103], ["O", 0.1536, 0.3268, 0.8771], ["O", 0.4646, 0.893, 0.9301], ["Nb", 0.3025, 0.427, 0.2398], ["Nb", 0.777, 0.9524, 0.8872], ["Nb", 0.7669, 0.6754, 0.0564], ["O", 0.9081, 0.6112, 0.0099], ["O", 0.6064, 0.3206, 0.1226], ["Nb", 0.0677, 0.9725, 0.7797], ["O", 0.2165, 0.9072, 0.836], ["O", 0.8405, 0.8092, 0.9496], ["Nb", 0.2745, 0.1572, 0.391], ["O", 0.6582, 0.8806, 0.8144], ["O", 0.7809, 0.2363, 0.2341], ["O", 0.8875, 0.3993, 0.4375], ["O", 0.0274, 0.82, 0.7842], ["O", 0.6511, 0.4124, 0.3494], ["Nb", 0.4053, 0.7921, 0.569], ["Nb", 0.9112, 0.3677, 0.6026], ["O", 0.8027, 0.5237, 0.5948], ["O", 0.5143, 0.1448, 0.0918], ["O", 0.5262, 0.7909, 0.4622], ["O", 0.3368, 0.0729, 0.2664], ["O", 0.3027, 0.5346, 0.3551], ["Nb", 0.4662, 0.2753, 0.9963], ["O", 0.745, 0.7578, 0.1857], ["Nb", 0.8013, 0.9451, 0.499], ["O", 0.2851, 0.5037, 0.8704], ["O", 0.0894, 0.2023, 0.0819], ["O", 0.2733, 0.0461, 0.02], ["O", 0.983, 0.2329, 0.5769], ["O", 0.3526, 0.6523, 0.5575], ["O", 0.6176, 0.2374, 0.901], ["O", 0.0767, 0.4917, 0.451], ["O", 0.1526, 0.4154, 0.235], ["O", 0.6713, 0.0617, 0.2209], ["O", 0.2832, 0.8062, 0.0809], ["Nb", 0.1603, 0.7053, 0.1416], ["Nb", 0.0209, 0.107, 0.4659], ["Nb", 0.1898, 0.1865, 0.9579], ["O", 0.068, 0.615, 0.2345], ["O", 0.0609, 0.0207, 0.6282], ["O", 0.3382, 0.2967, 0.3275], ["O", 0.1288, 0.2248, 0.4172], ["O", 0.861, 0.089, 0.4954], ["O", 0.9529, 0.3699, 0.206], ["O", 0.6348, 0.6841, 0.7155], ["Nb", 0.1321, 0.8587, 0.4223], ["Nb", 0.5461, 0.7737, 0.8447], ["O", 0.711, 0.027, 0.0031], ["Nb", 0.0055, 0.4813, 0.31], ["O", 0.8684, 0.5716, 0.3013], ["O", 0.3508, 0.1469, 0.5279], ["O", 0.7458, 0.8835, 0.3699], ["O", 0.5217, 0.0737, 0.3935], ["O", 0.1221, 0.1081, 0.851], ["O", 0.4983, 0.4262, 0.9385], ["O", 0.5362, 0.8632, 0.2405]]}, "run_times": ["r²SCAN and HSE06 on the channel's crystal in our DFT code (8 atoms): 64 s on 16 vCPUs (AMD EPYC).", "melt and quench of the insulator on the channel with PET-MAD, 10 runs (245 atoms): 671 to 1,405 s each on 16 vCPUs (AMD EPYC, Intel Xeon).", "r²SCAN relaxation of the stack in our DFT code, 10 runs (245 atoms): 485 to 828 s each on 16 vCPUs (AMD EPYC, Intel Xeon).", "melt, quench and vibrations of the glass with PET-MAD, on its energy's gradient, 6 runs (100 atoms): 3,254 to 3,373 s each on 4 vCPUs (AMD EPYC).", "r²SCAN relaxation of the glass in our DFT code, 6 runs (100 atoms): 130 to 1,316 s each on 16 vCPUs (AMD EPYC, Intel Xeon).", "levels of the glass in our DFT code, once with HSE06 and twice with dielectric-dependent PBE0, 6 runs (100 atoms): 239 to 862 s each on 16 vCPUs (AMD EPYC, Intel Xeon)."]}